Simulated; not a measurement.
{"formula": "CrBr3", "space_group": "R-3", "property": "formation and cohesive energy", "units": {"formation energy": "eV per atom", "cohesive energy": "eV per atom"}, "notes": ["The measured volume is a single paper's, mostly at room temperature, and other papers' can differ from it by 1 or 2%.", "These energies are for 0 K, without zero-point motion, and without spin–orbit coupling unless their method names it.", "The starting structure is a measured one from the Crystallography Open Database, with 8 atoms in the primitive cell.", "It is sometimes given in P3, a subgroup of this structure's R-3.", "The ground states with a U are in r²SCAN+U+rVV10 (U = 1 eV on Cr) and PBE+U (U = 2.8 eV on Cr).", "Each ground state has the lowest of a few collinear magnetic orders, which needn't be the real crystal's.", "A method without structure_from relaxed the crystal itself. Its time sums all of its runs on this crystal, with any search of magnetic orders. A method with structure_from starts from that ground state, whose runs its time leaves out, and so does one with relaxed_again_from, which then relaxes the crystal by its own method. Runs on elements and free atoms, which many crystals share, are mostly left out too. Machines differ, so like runs' times can differ severalfold. K-points are counted before symmetry."], "caution": "Some of these results are doubtful; see the notes after them.", "calculated": {"the local density approximation": [{"method": "LDA", "program": "our DFT code", "notes": ["Its PAW files were made for PBE, and in tests two programs' LDA formation energies typically differed by 0.01 eV per atom, and by 0.02 in oxides."], "values": {"formation energy": -0.687}, "volume_above_measured_percent": -5.5, "magnetic_order": "ferromagnetic", "vCPU_hours": 0.5, "longest_run": "Our DFT code, LDA relaxation (32 atoms, 64 k-points, spin-polarised, 2 steps): 23 s on 16 vCPUs (AMD EPYC)"}], "GGAs": [{"method": "BLYP", "program": "our DFT code", "caution": "Some of these results are doubtful; see the notes after them.", "values": {"formation energy": -0.865}, "volume_above_measured_percent": 107.8, "magnetic_order": "ferromagnetic, undecided", "vCPU_hours": 0.54, "longest_run": "Our DFT code, BLYP relaxation (8 atoms, 50 k-points, spin-polarised, 27 steps): 59 s on 4 vCPUs (AMD EPYC)"}, {"method": "PBE", "program": "our DFT code", "caution": "Some of these results are doubtful; see the notes after them.", "values": {"formation energy": -0.812}, "volume_above_measured_percent": 24.1, "magnetic_order": "ferromagnetic, undecided", "vCPU_hours": 0.35, "longest_run": "Our DFT code, PBE relaxation (8 atoms, 50 k-points, spin-polarised, 10 steps): 18 s on 4 vCPUs (AMD EPYC)"}, {"method": "PBEsol", "program": "our DFT code", "values": {"formation energy": -0.762}, "volume_above_measured_percent": 5.2, "magnetic_order": "ferromagnetic", "vCPU_hours": 0.23, "longest_run": "Our DFT code, PBEsol relaxation (8 atoms, 50 k-points, spin-polarised, 8 steps): 12 s on 4 vCPUs (AMD EPYC)"}, {"method": "revPBE", "program": "our DFT code", "caution": "Some of these results are doubtful; see the notes after them.", "values": {"formation energy": -0.818}, "volume_above_measured_percent": 54.4, "magnetic_order": "ferromagnetic, undecided", "vCPU_hours": 0.49, "longest_run": "Our DFT code, revPBE relaxation (16 atoms, 98 k-points, spin-polarised, 2 steps): 27 s on 16 vCPUs (AMD EPYC)"}, {"method": "RPBE", "program": "our DFT code", "caution": "Some of these results are doubtful; see the notes after them.", "values": {"formation energy": -0.82}, "volume_above_measured_percent": 41.6, "magnetic_order": "ferromagnetic, undecided", "vCPU_hours": 0.32, "longest_run": "Our DFT code, RPBE relaxation (8 atoms, 50 k-points, spin-polarised, 9 steps): 18 s on 4 vCPUs (AMD EPYC)"}], "GGAs with dispersion forces": [{"method": "BEEF-vdW", "program": "VASP 6.6.1", "values": {"formation energy": -0.85}, "volume_above_measured_percent": 16.2, "magnetic_order": "ferromagnetic, undecided"}, {"method": "optB86b-vdW", "program": "VASP 6.6.1", "values": {"formation energy": -0.797}, "volume_above_measured_percent": 2.3, "magnetic_order": "ferromagnetic, undecided"}, {"method": "optB88-vdW", "program": "VASP 6.6.1", "values": {"formation energy": -0.836}, "volume_above_measured_percent": 3.9, "magnetic_order": "ferromagnetic, undecided"}, {"method": "PBE+D3", "program": "our DFT code", "caution": "Some of these results are doubtful; see the notes after them.", "values": {"formation energy": -0.814}, "volume_above_measured_percent": 1.4, "magnetic_order": "ferromagnetic", "vCPU_hours": 0.28, "longest_run": "Our DFT code, PBE+D3 relaxation (16 atoms, 100 k-points, spin-polarised, 2 steps): 13 s on 16 vCPUs (Intel Xeon)"}, {"method": "rev-vdW-DF2", "program": "VASP 6.6.1", "values": {"formation energy": -0.794}, "volume_above_measured_percent": 2.6, "magnetic_order": "ferromagnetic, undecided"}, {"method": "revPBE+D3", "program": "our DFT code", "caution": "Some of these results are doubtful; see the notes after them.", "values": {"formation energy": -0.847}, "volume_above_measured_percent": -1.5, "magnetic_order": "ferromagnetic", "vCPU_hours": 0.31, "longest_run": "Our DFT code, revPBE+D3 relaxation (8 atoms, 50 k-points, spin-polarised, 7 steps): 13 s on 4 vCPUs (AMD EPYC)"}, {"method": "rVV10", "program": "VASP 6.6.1", "values": {"formation energy": -0.778}, "volume_above_measured_percent": 4.4, "magnetic_order": "ferromagnetic, undecided"}, {"method": "vdW-DF-cx", "program": "VASP 6.6.1", "values": {"formation energy": -0.782}, "volume_above_measured_percent": 1.8, "magnetic_order": "ferromagnetic, undecided"}, {"method": "vdW-DF2", "program": "VASP 6.6.1", "values": {"formation energy": -0.87}, "volume_above_measured_percent": 14.1, "magnetic_order": "ferromagnetic, undecided"}, {"method": "vdW-DF3-opt2", "program": "VASP 6.6.1", "values": {"formation energy": -0.788}, "volume_above_measured_percent": 0.9, "magnetic_order": "ferromagnetic, undecided"}], "meta-GGAs": [{"method": "LAK", "program": "VASP 6.6.1", "values": {"formation energy": -1.094}, "volume_above_measured_percent": 9.0, "magnetic_order": "ferromagnetic, undecided"}, {"method": "MS2", "program": "VASP 6.6.1", "values": {"formation energy": -1.001}, "volume_above_measured_percent": 12.6, "magnetic_order": "ferromagnetic, undecided"}, {"method": "revTPSS", "program": "VASP 6.6.1", "notes": ["In our tests this functional took one or more elements, which it isn't run on, to energies that seem too low by over 0.1 eV per atom. A compound could do the same."], "caution": "Some of these results are doubtful; see the notes after them.", "values": {"formation energy": -0.862}, "volume_above_measured_percent": 34.2, "magnetic_order": "ferromagnetic, undecided"}, {"method": "r²SCAN", "program": "our DFT code", "values": {"formation energy": -1.09, "cohesive energy": 2.96}, "volume_above_measured_percent": 9.6, "magnetic_order": "ferromagnetic", "vCPU_hours": 0.37, "longest_run": "Our DFT code, r²SCAN single point with band energies (8 atoms, 196 k-points, bands at 66 k-points, spin-polarised): 18 s on 16 vCPUs (AMD EPYC)"}, {"method": "r²SCAN+D3", "program": "our DFT code", "caution": "Some of these results are doubtful; see the notes after them.", "values": {"formation energy": -1.093}, "volume_above_measured_percent": 3.2, "magnetic_order": "ferromagnetic", "vCPU_hours": 0.43, "longest_run": "Our DFT code, r²SCAN+D3 single point with band energies (8 atoms, 200 k-points, bands at 69 k-points, spin-polarised): 27 s on 16 vCPUs (AMD EPYC)"}, {"method": "r²SCAN+D4", "program": "our DFT code", "values": {"formation energy": -1.094}, "volume_above_measured_percent": 4.6, "magnetic_order": "ferromagnetic", "vCPU_hours": 0.3, "longest_run": "Our DFT code, r²SCAN+D4 relaxation (8 atoms, 50 k-points, spin-polarised, 5 steps): 12 s on 4 vCPUs (AMD EPYC)"}, {"method": "r²SCAN+rVV10", "program": "our DFT code", "values": {"formation energy": -1.077, "cohesive energy": 3.13}, "volume_above_measured_percent": 2.8, "magnetic_order": "ferromagnetic", "vCPU_hours": 0.33, "longest_run": "Our DFT code, r²SCAN+rVV10 single point (8 atoms, 4×4×4 k-mesh, spin-polarised): 8 s on 4 vCPUs (AMD EPYC)"}, {"method": "SCAN", "program": "VASP 6.6.1", "values": {"formation energy": -1.087}, "volume_above_measured_percent": 7.8, "magnetic_order": "ferromagnetic, undecided"}], "functionals with a Hubbard U": [{"method": "PBE+U", "program": "our DFT code", "is_fitted_to_such_measurements": true, "notes": ["The reference energies of O₂, F₂, Cl₂ and each metal with a U, and most values of U, were fitted to measured formation enthalpies, which may have included this crystal's."], "caution": "Some of these results are doubtful; see the notes after them.", "values": {"formation energy": -0.869}, "volume_above_measured_percent": 26.2, "magnetic_order": "ferromagnetic, undecided", "vCPU_hours": 0.28, "longest_run": "Our DFT code, PBE+U single point with band energies (8 atoms, 196 k-points, bands at 38 k-points, spin-polarised): 14 s on 4 vCPUs (AMD EPYC)"}, {"method": "r²SCAN+U+rVV10", "program": "our DFT code", "is_fitted_to_such_measurements": true, "notes": ["The reference energies of O₂, F₂, Cl₂ and each metal with a U, and most values of U, were fitted to measured formation enthalpies, which may have included this crystal's."], "values": {"formation energy": -0.996}, "volume_above_measured_percent": 3.4, "magnetic_order": "ferromagnetic", "vCPU_hours": 0.48, "H100_GPU_hours": 0.0017, "longest_run": "Our DFT code, r²SCAN+U+rVV10 single point (16 atoms, 16 k-points, spin-polarised, light settings): 17 s on 16 vCPUs (Intel Xeon)"}], "hybrid functionals": [{"method": "B3LYP", "program": "our DFT code", "caution": "Some of these results are doubtful; see the notes after them.", "values": {"formation energy": -1.113}, "volume_above_measured_percent": 85.2, "magnetic_order": "ferromagnetic, undecided", "vCPU_hours": 3.9, "longest_run": "Our DFT code, B3LYP relaxation (16 atoms, 16 k-points, spin-polarised, 19 steps): 5.0 min on 16 vCPUs (Intel Xeon)"}, {"method": "HSE06", "program": "our DFT code", "caution": "Some of these results are doubtful; see the notes after them.", "values": {"formation energy": -1.102}, "volume_above_measured_percent": 21.4, "magnetic_order": "ferromagnetic, undecided", "vCPU_hours": 2.4, "longest_run": "Our DFT code, HSE06 relaxation (16 atoms, 16 k-points, spin-polarised, 8 steps): 2.5 min on 16 vCPUs (Intel Xeon)"}, {"method": "HSE06+D3", "program": "our DFT code", "caution": "Some of these results are doubtful; see the notes after them.", "values": {"formation energy": -1.125}, "volume_above_measured_percent": -1.0, "magnetic_order": "ferromagnetic", "vCPU_hours": 1.6, "longest_run": "Our DFT code, HSE06+D3 single point (16 atoms, 16 k-points, spin-polarised): 68 s on 16 vCPUs (AMD EPYC)"}, {"method": "HSEsol", "program": "our DFT code", "values": {"formation energy": -1.106}, "volume_above_measured_percent": 7.3, "magnetic_order": "ferromagnetic, undecided", "vCPU_hours": 5.0, "longest_run": "Our DFT code, HSEsol relaxation (16 atoms, 16 k-points, spin-polarised, 7 steps): 7.8 min on 16 vCPUs (AMD EPYC)"}, {"method": "PBE0", "program": "our DFT code", "caution": "Some of these results are doubtful; see the notes after them.", "values": {"formation energy": -1.106}, "volume_above_measured_percent": 21.3, "magnetic_order": "ferromagnetic, undecided", "vCPU_hours": 2.1, "longest_run": "Our DFT code, PBE0 single point (16 atoms, 16 k-points, spin-polarised): 99 s on 16 vCPUs (AMD EPYC)"}, {"method": "r²SCAN0", "program": "our DFT code", "values": {"formation energy": -1.228}, "volume_above_measured_percent": 9.6, "magnetic_order": "ferromagnetic, undecided", "vCPU_hours": 2.3, "longest_run": "Our DFT code, r²SCAN0 single point (8 atoms, 32 k-points, spin-polarised): 3.6 min on 16 vCPUs (Intel Xeon)"}, {"method": "r²SCANh", "program": "our DFT code", "values": {"formation energy": -1.161}, "volume_above_measured_percent": 9.7, "magnetic_order": "ferromagnetic, undecided", "vCPU_hours": 1.7, "longest_run": "Our DFT code, r²SCANh single point (16 atoms, 16 k-points, spin-polarised): 85 s on 16 vCPUs (AMD EPYC)"}]}, "without_a_value": [{"methods": ["AM05 in VASP"], "why": "It gave no result. The electrons did not reach self-consistency."}, {"methods": ["OFR2 in VASP"], "why": "It gave no result. The electrons settled in another state when the bands were calculated."}], "notes_on_the_results": {"notes_on_several_methods": [{"methods": ["BLYP", "revPBE", "RPBE", "revTPSS", "B3LYP"], "note": "Its relaxation moved far from the starting structure, so its bonding may differ from the real crystal's."}, {"methods": ["BLYP", "PBE", "revPBE", "RPBE", "revTPSS", "PBE+U", "B3LYP", "HSE06", "PBE0"], "note": "Its layers, chains or molecules are all but unbound in this functional, so its volume probably depends on where the relaxation stopped."}, {"methods": ["PBE+D3", "revPBE+D3", "r²SCAN+D3", "HSE06+D3"], "note": "D3's coefficients change steeply with this crystal's size, which may have given it a false cell, energy, modulus or magnetic order."}]}}